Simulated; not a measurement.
{"formula": "K3ScPu2S6", "space_group": "C2/m", "property": "magnetic ordering temperature, exchange couplings and magnons", "method": {"name": "r²SCAN+rVV10 fit to collinear orders' energies, with a classical Monte Carlo", "program": "The DFT code and UppASD 6.0.2", "known_error": "Our tests had too few crystals with such spins to give its error."}, "notes": ["These values belong to the calculated collinear order, which may well not be the real one, and another order would have others.", "The couplings are from the energies of collinear orders, with the relaxed crystal held. 16 runs were made, in cells of up to 48 atoms. The k-meshes have 18 to 63 points. The order's distortion, which is averaged out of the structure, is left out of these runs too. It lowers the calculated order, so the model can understate that order's stability and its ordering temperature.", "The Curie–Weiss temperature is much rougher than an ordering temperature, and can have the wrong sign where couplings compete.", "With the same couplings, quantum spins S would have mean-field and Curie–Weiss temperatures (S + 1)/S times as large as these classical ones.", "The remaining notes are on the crystal's structure and ground state.", "A partly filled 5f shell has several states in r²SCAN, and a calculation can end in one that is up to 0.1 eV per atom above the lowest, with another gap and another ranking of the magnetic orders.", "r²SCAN puts the filled 5f levels of plutonium too high and the empty ones too low, so the real gap may be much wider than r²SCAN's.", "With spin–orbit coupling a gap in r²SCAN+rVV10 is usually too narrow, so it needn't be nearer the real one than the gap without.", "r²SCAN+rVV10 can choose the wrong magnetic order, or give one to a crystal that really has none."], "caution": "Some of these results are doubtful; see the notes after them.", "structure": {"cell": {"a": 6.986, "b": 12.099, "c": 7.591, "beta": 107.86}, "sites": [["K", "2a", 0, 0, 0], ["K", "4g", 0, 0.3311, 0], ["Sc", "2d", 0, 0.5, 0.5], ["Pu", "4h", 0, 0.1664, 0.5], ["S", "4i", 0.2514, 0, 0.7018], ["S", "8j", 0.2255, 0.3418, 0.7015]], "relaxed_in": "r²SCAN+rVV10", "starting_structure": "a calculated one from the Alexandria database"}, "values": {"neel_temperature_K": null}, "ground_state": {"method": "r²SCAN+rVV10", "program": "dft", "energy_above_hull_meV_per_atom": 11, "magnetic_order": "antiferromagnetic"}, "notes_on_the_results": {"notes": ["The fit is too poor for any of the figures below to be given as a value. Such a misfit comes from couplings of more than two spins, from orbitals that are filled differently in different orders, or from longer couplings than could be fitted.", "They are fitted to E = −Σ J e·e over pairs of unit vectors, so a positive J favours parallel spins. There are 7 couplings, out to 8.1 Å, which take in those of longer bonds. Of the couplings, 4 are too small to tell from none, and taken as none. The fit has no separate term for one bond within that reach, at 8.07 Å, so its coupling is either missing or taken in by others. The fit misses the energies by 1.7 meV per spin, where those energies span 13 meV per spin. The spins are Pu 5.0 μB, by the orders' net moments. Spin–orbit coupling is left out, and the functional describes the f moments of Pu badly, so what follows may be far from the truth.", "The chief couplings in meV, each with the first atom's number of such neighbours and how their spins lie: Pu–Pu +3.66 (2 at 4.03 Å, half opposed), +2.51 (1 at 4.03 Å, parallel), −2.46 (2 at 6.99 Å, opposed).", "All of one atom's couplings add up to: Pu +7.44 meV. In such a sum each counts as positive where it favours this order. In the model, parallel spins lie 1.3 meV per spin above this order, with the structure held.", "Cooled in UppASD, the model ends in a spiral or canted state, 0.68 meV per spin below this order. That gain is 15.4% of the cooled state's energy. In that state the Pu–Pu pairs at 4.03 Å that are opposed in this order have a mean cosine of +0.38, and the Pu–Pu pairs at 4.03 Å that are parallel in this order have a mean cosine of +0.69. The gain is under twice what the fit misses its own energies by, so it doesn't show which state is really lower.", "In a classical Monte Carlo (UppASD) the cooled state orders at 9.8 K, against 34 K in mean field. That state isn't the collinear order that was calculated. In one direction its order has next to no stiffness, since its layers or chains are hardly coupled or since couplings cancel, and a lone layer or chain of such spins never quite orders. So the Monte Carlo's figure is only an estimate: the temperature at which the order spreads across the finite sample that was simulated, or across one of its layers. Whether and where the real crystal orders would depend on its anisotropy and on quantum fluctuations, which are left out. The Curie–Weiss temperature is +19 K for these classical spins.", "The remaining notes are on the crystal's structure and ground state.", "The ground state's moments on plutonium are the spins alone, without the orbital moments that spin–orbit coupling brings. The real moments on plutonium, and their order, may be quite different, or they may vanish.", "In its magnetic order, a distortion shifts atoms by up to 0.02 Å, which is averaged out in the structure that is given.", "The ground state's band edges weren't searched for again with spin–orbit coupling, so its gap with that may be too wide."]}, "run_times": {"this_property": ["r²SCAN+rVV10 single point, 16 runs (spin-polarised): from 40 s (12 atoms, 63 k-points) to 28 min (24 atoms, 45 k-points) on 16 vCPUs, summing to 95 min.", "UppASD, classical Heisenberg Monte Carlo temperature scan with the model's ground state (8 spins and 20 couplings per cell, supercells of some thousands of spins): 2.6 min on 16 vCPUs (AMD EPYC).", "Together these used 26 vCPU-hours."]}}